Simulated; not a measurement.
{"formula": "CuInSn", "space_group": "F-43m", "property": "orbital make-up of the electronic states", "method": {"name": "r²SCAN, with Löwdin's projections of the states", "program": "our DFT code", "known_error": "In our tests on 61 crystals, our DFT code and VASP agreed within 0.05 eV on a centre and 1 point on a share nine times in ten, but another choice of orbitals often changes a share by 10 to 60% of itself, and typically moves a centre by 0.1 eV, or by 0.3 for an early metal's d and 0.7 for a metal's p."}, "notes": ["Our DFT code projects the states on free atoms' orbitals, made orthogonal by Löwdin's method, and our own script averages over energy, so counts and shares are approximate.", "A shell's centre is the mean energy of the middle 80% of its filled states, over all its element's atoms, and its marks are the means around their 10% and 90% points. Its count includes its share of the bonds, so a formally empty shell has one too.", "Energies are from the Fermi level, and states are counted down to −12 eV, or −17 for In 5s, In 5p, Sn 5s and Sn 5p. A shell may have gaps between its marks, so its centre is a mean and needn't be a level. Weight in a distant band can pull a mark far out, and the centre too.", "Densities of states are of both spins, and are converged to about 5%, except beside narrow peaks and in dips. Those at the Fermi level are averaged over about 0.1 eV, so beside a steep edge they take in its tail.", "The rest of the states lies in shells that aren't named, such as most elements' outer s, or in no orbital, as between the atoms. Most metals' empty p shells aren't projected on, so their neighbours' counts and shares take in part of that weight.", "These states are calculated without spin–orbit coupling, which would split In 5p and Sn 5p.", "The remaining notes are on the crystal's structure and ground state.", "r²SCAN puts grey tin, the reference for Sn, about 0.1 eV per atom too far below white tin, the metal (against the real difference in Mehl et al., arXiv:2010.07168). So a metal's formation energy can be about 0.1 eV too high for each Sn atom, as our fit to measured intermetallics also finds, with a wide scatter. That changes its energy above the hull only where elemental Sn is a competing phase."], "values": {"filled_shells": {"Cu 3d": {"electrons_per_atom": 9.7, "centre_eV": -3.67, "lower_mark_eV": -4.4, "upper_mark_eV": -2.9}, "In 5s": {"electrons_per_atom": 1.3, "centre_eV": -5.6, "lower_mark_eV": -9.4, "upper_mark_eV": -1.2}, "In 5p": {"electrons_per_atom": 2.0, "centre_eV": -3.97, "lower_mark_eV": -8.9, "upper_mark_eV": -0.8}, "Sn 5s": {"electrons_per_atom": 1.4, "centre_eV": -7.3, "lower_mark_eV": -9.9, "upper_mark_eV": -1.9}, "Sn 5p": {"electrons_per_atom": 2.7, "centre_eV": -3.37, "lower_mark_eV": -7.0, "upper_mark_eV": -0.7}}, "states_at_the_fermi_level_per_eV_per_atom": 0.34, "mean_states_per_eV_per_atom_in_ranges_from_the_fermi_level": {"−1.5 to 0 eV": 0.36, "−0.3 to 0 eV": 0.34, "0 to 0.3 eV": 0.32, "0 to 1.5 eV": 0.34}, "shares_at_the_fermi_level_percent": {"Sn 5p": 38, "In 5p": 24, "In 5s": 13, "Cu 3d": 10, "Sn 5s": 8, "the rest": 8}, "states_at_the_fermi_level_per_eV_per_atom_of_its_element": {"Cu 3d": 0.097, "In 5s": 0.13, "In 5p": 0.24, "Sn 5s": 0.078, "Sn 5p": 0.39}}, "structure": {"cell": {"a": 6.35}, "sites": [["Cu", "4a", 0, 0, 0], ["In", "4c", 0.25, 0.25, 0.25], ["Sn", "4d", 0.75, 0.75, 0.75]], "relaxed_in": "r²SCAN", "starting_structure": "a calculated one from the Alexandria database"}, "ground_state": {"method": "r²SCAN", "program": "our DFT code", "energy_above_hull_meV_per_atom": 26, "magnetic_order": "none"}, "notes_on_the_results": {"notes": ["Within 1.5 eV of the Fermi level the density of states, per eV and atom and averaged over about 0.1 eV, is highest (0.55) at the upper end of that range. Within 1.5 eV of the Fermi level it is lowest (0.31) at +0.35 eV."]}, "run_times": {"this_property": ["Our DFT code, r²SCAN single point with density of states (3 atoms, 10×10×10 k-mesh, 18×18×18 k-mesh for the density of states): 15 s on 4 vCPUs (AMD EPYC)."]}}